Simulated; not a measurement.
{"material": "amorphous H₄₀Si₃₇B₁₈C₅ at 2.195 g/cm³", "nominal_atomic_percent": {"B": 18.0, "C": 5.0, "H": 40.0, "Si": 37.0}, "how_its_cells_were_made": "Learned potentials (NEPs) cooled 6 melts of about 139 atoms (starting temperature 2100 to 2400 K) at 4.7 to 20 K/ps, at the stated density. Of several coolings of each, the amorphous one of lowest energy was annealed by the learned potential PET-MAD. The amorphous ones were 6 from NEP89. VASP, in r²SCAN+rVV10 without spin, then relaxed each glass's atoms at 0 K. Springs hindered gas molecules from forming while it was hot. The density is an input. So fast a quench leaves far more dangling bonds than a real film has, and the composition may really crystallise or unmix.", "caution": "Some of these results are doubtful; see the notes after them.", "remarks": ["Some of these results are doubtful; see the notes after them."], "cell": "Number 2 of 6. One cell's values scatter about the glass's.", "atoms_in_the_cell": {"B": 25, "C": 7, "H": 55, "Si": 51}, "structure": {"method": "A learned potential's quench, last relaxed in r²SCAN+rVV10 by our DFT code.", "cubic_cell_side_angstrom": 11.17, "positions_angstrom": {"B": [[3.24, 1.89, 2.42], [8.93, 10.44, 1.48], [9.94, 0.71, 6.09], [8.6, 10.56, 10.95], [10.07, 10.16, 10.08], [4.83, 7.37, 4.04], [5.91, 9.0, 1.14], [3.21, 9.66, 10.06], [0.16, 9.76, 0.03], [9.58, 0.63, 10.2], [5.42, 8.28, 5.39], [8.83, 0.87, 0.67], [5.58, 4.75, 9.13], [0.63, 0.05, 0.92], [3.01, 0.79, 3.7], [6.17, 9.36, 8.77], [8.04, 7.4, 3.33], [1.62, 1.29, 4.66], [10.68, 9.96, 1.62], [9.68, 9.33, 0.38], [4.0, 8.92, 4.27], [2.66, 2.49, 3.96], [8.73, 3.69, 9.28], [0.15, 0.13, 10.35], [3.1, 7.48, 3.74]], "C": [[6.69, 1.79, 7.57], [6.52, 0.75, 3.32], [7.31, 10.04, 7.91], [5.53, 0.93, 10.89], [3.82, 0.89, 7.59], [3.83, 2.22, 6.88], [4.53, 11.01, 6.77]], "H": [[7.94, 1.63, 0.83], [7.5, 1.17, 3.58], [3.94, 0.27, 4.19], [6.5, 10.87, 3.58], [1.87, 0.18, 4.02], [3.38, 9.34, 5.2], [3.8, 9.41, 9.08], [5.39, 10.18, 9.14], [5.28, 3.07, 4.91], [6.53, 2.57, 6.83], [8.04, 2.81, 9.68], [1.78, 0.95, 5.8], [8.86, 1.09, 6.4], [5.75, 1.28, 3.87], [4.19, 11.07, 5.75], [2.77, 7.23, 2.6], [9.92, 9.88, 8.9], [2.24, 7.26, 4.54], [7.98, 10.66, 8.52], [5.53, 2.01, 11.06], [7.53, 10.34, 10.52], [0.66, 2.99, 5.89], [4.33, 0.97, 8.55], [0.44, 2.85, 2.23], [2.04, 9.76, 9.95], [2.8, 0.58, 7.81], [7.73, 1.85, 7.9], [6.04, 0.74, 9.95], [9.46, 8.19, 0.46], [6.97, 0.09, 5.5], [6.35, 0.87, 2.26], [9.21, 1.19, 9.22], [8.56, 8.47, 3.49], [5.9, 2.68, 1.63], [5.48, 3.88, 9.95], [8.14, 10.07, 2.27], [6.46, 8.83, 5.14], [6.11, 0.44, 0.49], [1.59, 10.57, 7.32], [9.1, 3.61, 0.64], [4.32, 2.13, 2.01], [3.61, 2.99, 4.5], [2.83, 2.56, 6.65], [0.89, 8.85, 11.04], [4.34, 3.01, 7.43], [6.38, 10.04, 1.48], [4.02, 2.85, 9.31], [10.62, 0.16, 6.95], [5.12, 4.57, 8.04], [4.23, 10.03, 7.13], [4.35, 2.11, 5.94], [0.91, 0.34, 9.47], [8.59, 10.39, 4.11], [6.09, 2.04, 8.44], [4.6, 9.71, 3.58]], "Si": [[3.77, 0.32, 10.84], [0.25, 5.29, 3.96], [6.51, 8.33, 10.5], [1.26, 9.18, 6.92], [8.37, 8.84, 7.0], [0.57, 5.42, 11.17], [8.35, 6.41, 5.03], [3.13, 7.58, 10.65], [10.91, 5.57, 7.54], [0.99, 2.74, 8.8], [4.17, 5.7, 3.16], [9.94, 3.49, 3.88], [9.34, 3.81, 7.42], [2.68, 9.24, 2.64], [3.17, 5.5, 6.3], [8.15, 6.69, 10.8], [2.88, 7.57, 7.37], [10.57, 6.72, 5.57], [7.51, 5.22, 9.09], [5.09, 6.47, 9.99], [10.23, 0.61, 2.27], [0.49, 8.68, 2.72], [10.71, 1.77, 0.28], [1.9, 4.69, 8.02], [8.75, 4.07, 2.0], [7.26, 6.7, 7.18], [5.21, 8.09, 7.44], [10.95, 2.3, 6.89], [1.7, 6.65, 9.2], [0.11, 8.82, 4.96], [8.97, 6.37, 1.9], [10.43, 6.73, 9.55], [1.87, 3.25, 2.23], [10.5, 3.72, 10.2], [9.4, 10.07, 5.29], [6.5, 3.9, 2.17], [5.38, 6.08, 5.64], [3.9, 5.87, 0.87], [2.5, 0.27, 1.62], [2.51, 4.19, 0.27], [6.25, 5.83, 0.94], [10.81, 1.41, 4.38], [6.22, 7.57, 2.53], [6.4, 0.11, 6.85], [8.31, 4.11, 5.37], [2.85, 2.34, 10.03], [10.46, 8.48, 8.1], [6.17, 4.16, 4.47], [0.09, 6.51, 2.0], [4.02, 9.31, 0.83], [2.4, 4.57, 4.27]]}}, "density": {"method": "It's an input.", "g_per_cm3": 2.19}, "pressure": {"method": "The static pressure at that density, in r²SCAN+rVV10 by our DFT code.", "known_error": "It was within 1.5 GPa of VASP's in 19 films. It depends on the quench, and isn't a prediction of a deposited film's stress.", "gpa": 8.6}, "thermal_conductivity": {"method": "Calculated by the harmonic theory of Allen and Feldman, in r²SCAN+rVV10 without spin, by our plane-wave PAW DFT code. That relaxed the cell's atoms again at its volume, to 0.003 eV/Å, and found its force constants by perturbation theory, at 500 eV and the k-point (¼, ¼, ¼). They were interpolated to 4×4×4 wavevectors. The long-ranged forces of the Born charges are left out in this cell, where the filled and empty levels at that k-point, which may be a defect's, lie within 0.5 eV, and the levels there are smeared by 0.05 eV. A mode's diffusivity sums its couplings to the others by the heat flux, and we gave that sum's delta function a Gaussian's standard deviation of 1.4 meV, which is four spacings of the lower half of the modes. The modes have Bose–Einstein statistics, and the structure is frozen at every temperature. Anharmonicity, the long free paths of sound waves, any electrons' heat and a film's interfaces are left out.", "known_error": "It failed its check, and can read far too low. For 17 films of silicon nitride, silicon and carbon at room temperature, it gave a median 0.7 of the measured value, and 0.4 to 1.0 for eight in ten. It told them apart no better than one constant does. Hydrogenated silicon came out at a third of the measured value, and a bulk diamond-like carbon at under a tenth. Three carbon films read 0.8 to 1.5 at room temperature, and 0.4 to 0.9 at 100 K.", "at_300_k_w_per_m_k": 0.604, "along_x_y_and_z_at_300_k_w_per_m_k": [0.568, 0.571, 0.673], "by_temperature_w_per_m_k": {"100 K": 0.361, "150 K": 0.469, "200 K": 0.534, "250 K": 0.576, "300 K": 0.604, "400 K": 0.637, "500 K": 0.655, "600 K": 0.666}}, "notes_on_the_results": {"caution": ["Some or all of this glass's cells have partly unmixed, into domains about as wide as a cell. So the values can depend on the cell's size, and needn't be a uniform glass's."], "remarks": ["The cells together hold free molecules, which a real film might lose: 2 C2H6, 1 C3H8, 2 CH4."]}, "run_times": ["r²SCAN+rVV10 relaxation, perturbation theory and Allen–Feldman sums in our DFT code (138 atoms): 770 s on 16 vCPUs (AMD EPYC)."]}